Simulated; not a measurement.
{"formula": "Sr2WMoO6", "space_group": "P2_1/c", "property": "a calculation that gave no result", "of": {"calculation": "magnetocrystalline anisotropy", "settings": {"functional": "r2SCAN", "self-consistent": false}}, "method": {"name": "magnetocrystalline anisotropy, for the crystal as relaxed in r²SCAN+U (U = 3 eV on W and 2.7 eV on Mo)", "program": "dft"}, "notes": ["The remaining notes are on the crystal's structure and ground state.", "The gap in r²SCAN+U may be too narrow, but a U on Mo or W can also open a gap in a crystal that is really a metal.", "The magnetic orders were compared without spin–orbit coupling, which is strong on W, and can change which is lowest.", "r²SCAN+U can choose the wrong magnetic order, or give one to a crystal that really has none."], "caution": "The crystal's structure or ground state is in some doubt; see the notes after the results.", "structure": {"cell": {"a": 5.724, "b": 5.74, "c": 9.771, "beta": 126}, "sites": [["Sr", "4e", 0.2574, 0.0242, 0.7499], ["W", "2a", 0, 0, 0], ["Mo", "2d", 0.5, 0, 0.5], ["O", "4e", 0.1783, 0.0083, 0.2381], ["O", "4e", 0.2489, 0.7277, 0.0332], ["O", "4e", 0.3041, 0.216, 0.0318]], "relaxed_in": "r²SCAN+U (U = 3 eV on W and 2.7 eV on Mo)", "starting_structure": "a calculated one from the Alexandria database"}, "ground_state": {"method": "r²SCAN+U", "program": "dft", "energy_above_hull_meV_per_atom": 0, "magnetic_order": "antiferromagnetic"}, "notes_on_the_results": {"notes": ["The anisotropy is not settled, since second variation couldn't be solved, and self-consistent runs alone aren't made for an order of so low a symmetry. The finest k-mesh has 60 points, with a smearing of 0.05 eV.", "The remaining notes are on the crystal's structure and ground state.", "The lowest calculated mixture of competing phases rests on the fitted energy of Mo, with which that metal's compounds are usually off by 0.1 eV for each of its atoms, and seldom by over 0.3. Alloys and other metal-rich compounds of Mo are left out in r²SCAN+U, and one of them might lower the mixture."]}, "run_times": {"this_calculation": ["r²SCAN single point with force-theorem magnetic anisotropy, stopped by an error (20 atoms, 36 k-points, spin-polarised): 41 s on 16 vCPUs (AMD EPYC).", "r²SCAN single point, 2 runs (20 atoms, spin-polarised): 23 s (36 k-points) and 40 s (60 k-points) on 16 vCPUs (AMD EPYC).", "pymatgen, Ewald sums of magnetic dipoles: 2 s on 4 vCPUs (AMD EPYC).", "Together these used 28 vCPU-minutes."]}}